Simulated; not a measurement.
{"film": "amorphous In–Zn oxide (In:Zn = 2:1)", "defect": "one added H", "method": "Plane-wave PAW DFT in VASP 6.6.1, with the potentials In_d, Ga_d_GW, Zn, O and H, at 450 eV, in a periodic amorphous cell of about 72 metal atoms, made self-consistent at the one k-point (¼, ¼, ¼). Each run begins with a rough one in PBEsol, which in a charged cell gives a BRMIX warning, as it starts from neutral atoms. Every run is a single point at a structure that r²SCAN relaxed in our DFT code, in a cell that a learned potential had quenched. A defect's structure is a minimum from a search about one site. It needn't be the lowest there, nor its charge the stable one. The cell has one defect for about 100 O, and a uniform background cancels any charge. Its O are matched to the perfect film's by the least movement, which also names any vacant site, and a distance from the defect is from the nearest of that site and its H. r²SCAN and LAK are meta-GGAs, and HSE06 is a screened hybrid. A hyperfine coupling, as ESR or ENDOR sees it, is between the cell's one unpaired electron and a nucleus, with the atoms at rest, scalar relativity and no spin–orbit coupling. It has an isotropic (Fermi contact) part and a dipolar one, and its principal values include both. The core's polarisation is included for O, and left out for the metals. The nuclear g-factors are 5.586 for ¹H, −0.758 for ¹⁷O, 1.231 for ¹¹⁵In, 1.344 for ⁶⁹Ga and 0.350 for ⁶⁷Zn, from PySCF's table. An atom's spin is that within its own sphere, so the atoms' spins add up to less than one, and H's small sphere holds only about 37% of a neutral H atom's. The spread is the share of the atoms over which the spin lies, by the participation ratio of their spins' sizes. The pattern's standard deviation is that in field of all the ESR lines together, resolved splittings included, from the couplings of all the cell's In, Ga and H, taken as those isotopes, over all directions, at a g of 2 and in a much greater field. It isn't one line's width, and where one nucleus gives most of it, ESR may see separate lines. In, Ga and Zn count as bonded to O within 2.65, 2.35 and 2.5 Å, and to H within 2.45, 2.2 and 2.25, and H to O within 1.3.", "film's_making": "The film is modelled by 8 cubic, periodic and stoichiometric cells of 168 atoms, with no surface and no hydrogen of their own. A learned potential cooled each from a melt, at 30 K/ps from 1,900 to 700 K, at no pressure. Most compositions were cooled more slowly, but those like this one then tend to crystallise. r²SCAN relaxed the cells to zero pressure, though a cube keeps a shear stress of about 1 GPa, and aged them: it put a vacancy (neutral, and +2) or a proton at each O, or a hydride beside each metal atom, relaxed, undid that and relaxed again, and kept any form that was over 0.04 eV lower with no O–O or metal–metal bond. A wider search can still find lower ones. A sputtered or ALD film isn't made so, and its structure may differ.", "known_errors": "Such a form is almost never the stable one, and many sites have none. In eight small radicals in r²SCAN, each element's largest principal values were on average within 3% of those of PySCF with all electrons. In another, whose spin lies in a p orbital of O, r²SCAN's isotropic part there was 50% too large, and HSE06's 4%. At a Zn with spin in its d shell, the core's term that is left out can exceed the isotropic coupling. In six defects' cells in r²SCAN, four k-points moved the largest isotropic coupling by at most 3%, though in three the gap closed, so a larger cell, which wasn't tried, might not hold the electron so. LAK's and HSE06's values are at r²SCAN's structure, and would differ at their own. No second code has repeated a film.", "lab_check": "Against the largest principal values at ten nuclei, of interstitial Zn in ZnSe, H in CaF₂, muonium in MgO and the radicals ZnH, GaO and InO, HSE06's median miss was 5%, with eight within 30%, which passes our bars of 15% and three quarters. r²SCAN's was 5%, and LAK's 6%. But the only Ga and In among them, in GaO and InO, were 46 and 68% too small in HSE06, 30 and 44% in r²SCAN, and 10 and 12% in LAK. We found no measured coupling of a vacancy, or in a film.", "series": "Hyperfine couplings: added H atoms in amorphous In–Zn oxide (In:Zn = 2:1)", "cell": {"name": "cell 8, site 113", "atoms_with_no_defect": "In48 Zn24 O96", "side_Å": 13.08, "film's_density_g/cm³": 6.48}, "charge": "0", "hydrogen_is": "H on metal", "about_this_form": ["This form is a minimum in r²SCAN, but not in HSE06. Relaxing it in HSE06 in our DFT code led to another structure, with a move of 2.5 Å and a formation energy about 2.8 eV lower, whose highest electron lies in the conduction band. All values here, HSE06's included, are at r²SCAN's structure."], "electrons": "one fewer than O²⁻, OH⁻, H⁻ and H₂ need, as with a neutral H atom or a hole on O", "spin's_spread": {"r²SCAN": 0.046, "LAK": 0.047, "HSE06": 0.037}, "atom_with_the_most_spin_in_its_sphere": {"r²SCAN": "H 168", "LAK": "H 168", "HSE06": "H 168"}, "nuclei,_which_are_any_H_and_the_atoms_with_the_most_spin_or_contact_density": [{"nucleus": "¹H of atom 168", "neighbours_(and_how_many_O_each_metal_has)": "Zn at 1.72 Å (4 O), In at 2.30 Å (6 O); nearest O at 2.40 and 2.52 Å", "spin_in_s,_p_and_d": {"r²SCAN": "0.208 0.000 0.000", "LAK": "0.203 0.000 0.000", "HSE06": "0.240 0.000 0.000"}, "isotropic_coupling_MHz": {"HSE06": 912}, "principal_values_MHz": {"HSE06": [910, 912, 914]}}, {"nucleus": "¹⁷O of atom 123", "neighbours_(and_how_many_O_each_metal_has)": "Zn at 2.01 Å (4 O), In at 2.17 Å (6 O), In at 2.18 Å (5 O), In at 2.32 Å (6 O)", "from_the_defect_Å": 2.54, "in_the_perfect_film": "Zn at 1.99 Å (4 O), In at 2.16 Å (6 O), In at 2.19 Å (5 O), In at 2.31 Å (6 O)", "moved_from_there_Å": 0.11, "spin_in_s,_p_and_d": {"r²SCAN": "0.004 0.119 0.000", "LAK": "0.004 0.126 0.000", "HSE06": "0.004 0.120 0.000"}, "isotropic_coupling_MHz": {"HSE06": -23.9}, "principal_values_MHz": {"HSE06": [-0.7, -0.9, -70.2]}}, {"nucleus": "¹⁷O of atom 153", "neighbours_(and_how_many_O_each_metal_has)": "Zn at 1.98 Å (4 O), Zn at 2.03 Å (5 O), In at 2.21 Å (6 O), In at 2.30 Å (5 O)", "from_the_defect_Å": 2.4, "in_the_perfect_film": "Zn at 1.93 Å (4 O), Zn at 2.01 Å (5 O), In at 2.22 Å (6 O), In at 2.30 Å (5 O)", "moved_from_there_Å": 0.04, "spin_in_s,_p_and_d": {"r²SCAN": "0.003 0.080 0.000", "LAK": "0.003 0.082 0.000", "HSE06": "0.004 0.082 0.000"}, "isotropic_coupling_MHz": {"HSE06": -23.4}, "principal_values_MHz": {"HSE06": [-7.4, -7.9, -55.1]}}, {"nucleus": "⁶⁷Zn of atom 59", "neighbours": "O at 1.97, 1.98, 1.98 and 2.01 Å; H at 1.72 Å; nearest metal Zn at 2.80 Å", "from_the_defect_Å": 1.72, "in_the_perfect_film": "O at 1.93, 1.97, 1.99 and 1.99 Å; nearest metal Zn at 2.84 Å", "moved_from_there_Å": 0.2, "spin_in_s,_p_and_d": {"r²SCAN": "-0.014 -0.010 0.104", "LAK": "-0.015 -0.012 0.113", "HSE06": "-0.014 -0.007 0.090"}, "isotropic_coupling_MHz": {"HSE06": -63.4}, "principal_values_MHz": {"HSE06": [-42.0, -68.3, -79.8]}}, {"nucleus": "¹¹⁵In of atom 27", "neighbours": "O at 2.13, 2.17, 2.17, 2.21, 2.21 and 2.24 Å; nearest metal Zn at 3.13 Å", "from_the_defect_Å": 4.57, "moved_from_there_Å": 0.01, "spin_in_s,_p_and_d": {"r²SCAN": "-0.001 0.002 0.003", "LAK": "-0.001 0.002 0.003", "HSE06": "-0.001 0.002 0.003"}, "isotropic_coupling_MHz": {"HSE06": -36.9}, "principal_values_MHz": {"HSE06": [-29.0, -40.5, -41.1]}}, {"nucleus": "¹¹⁵In of atom 33", "neighbours": "O at 2.17, 2.17, 2.21, 2.21, 2.32 and 2.33 Å; H at 2.30 Å; nearest metal Zn at 3.21 Å", "from_the_defect_Å": 2.3, "in_the_perfect_film": "O at 2.16, 2.17, 2.19, 2.19, 2.29 and 2.33 Å; nearest metal In at 3.25 Å", "moved_from_there_Å": 0.02, "spin_in_s,_p_and_d": {"r²SCAN": "-0.004 -0.002 0.004", "LAK": "-0.004 -0.002 0.004", "HSE06": "-0.005 -0.002 0.005"}, "isotropic_coupling_MHz": {"HSE06": -126}, "principal_values_MHz": {"HSE06": [-116, -130, -131]}}, {"nucleus": "¹¹⁵In of atom 3", "neighbours": "O at 2.08, 2.09, 2.14, 2.18 and 2.19 Å; nearest metal Zn at 3.07 Å", "from_the_defect_Å": 4.25, "in_the_perfect_film": "O at 2.08, 2.09, 2.18, 2.18 and 2.19 Å; nearest metal Zn at 3.03 Å", "moved_from_there_Å": 0.02, "spin_in_s,_p_and_d": {"r²SCAN": "-0.002 -0.001 0.001", "LAK": "-0.002 -0.001 0.001", "HSE06": "-0.002 0.000 0.001"}, "isotropic_coupling_MHz": {"HSE06": -56.7}, "principal_values_MHz": {"HSE06": [-54.6, -57.4, -58.1]}}], "ESR_pattern's_standard_deviation_mT": {"whole": {"r²SCAN": 20.0, "LAK": 19.5, "HSE06": 22.6}, "without_the_nucleus_that_adds_most": {"r²SCAN": 13.9, "LAK": 13.7, "HSE06": 15.6}}, "run_times": ["r²SCAN single point with spin, and hyperfine couplings, in VASP (169 atoms): 1,981 s on 16 vCPUs (AMD EPYC).", "LAK single point with spin, and hyperfine couplings, in VASP (169 atoms): 2,426 s on 16 vCPUs (AMD EPYC).", "HSE06 single point with spin, and hyperfine couplings, in VASP (169 atoms): 2,140 s on 32 vCPUs (Intel Xeon)."]}